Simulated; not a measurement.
{"formula": "Fe3CrV4O16", "space_group": "C2", "property": "magnetic ground state among collinear orders", "method": {"name": "r²SCAN+U (U = 2.5 eV on Fe, 1 eV on Cr and 1 eV on V)", "program": "dft", "known_error": "On oxides and halides with a U in our tests, it told rightly whether a magnet has a net moment or is an antiferromagnet in 158 of 184, missed measured ordered moments by 0.3 μB on average, and gave an order to 10 of 11 that really have none. Its competing phases and elements may have used any of our builds. Put on one zero, their energies agreed within 0.13 meV per atom in nine of ten, but about one magnetic run in fifty ended in another state."}, "notes": ["The moments are spins alone, and a site's is that within a sphere whose radius is about 0.4 of its atom's shortest bond.", "A label such as Fe1 counts that element's sites, in the structure's order.", "In our tests on oxides, the gap in r²SCAN with a U missed measured ones by 0.5 eV on average, and was about as often too wide as too narrow."], "caution": "Some of these results are doubtful; see the notes after them.", "structure": {"cell": {"a": 9.912, "b": 8.927, "c": 6.843, "beta": 107.3}, "sites": [["Fe", "2a", 0, 0, 0], ["Fe", "4c", 0.2068, 0.8084, 0.3663], ["Cr", "2a", 0, 0.6315, 0], ["V", "2b", 0, 0.0575, 0.5], ["V", "2b", 0, 0.5591, 0.5], ["V", "4c", 0.2279, 0.3148, 0.0971], ["O", "4c", 0.046, 0.6542, 0.2999], ["O", "4c", 0.0459, 0.9633, 0.2993], ["O", "4c", 0.1359, 0.4728, 0.0281], ["O", "4c", 0.1362, 0.1567, 0.0266], ["O", "4c", 0.1394, 0.8092, 0.0395], ["O", "4c", 0.1421, 0.161, 0.6092], ["O", "4c", 0.1421, 0.4559, 0.6103], ["O", "4c", 0.2009, 0.8123, 0.6446]], "relaxed_in": "r²SCAN+U (U = 2.5 eV on Fe, 1 eV on Cr and 1 eV on V)", "starting_structure": "a calculated one from the Materials Project"}, "values": {"magnetic_order": "antiferromagnetic", "kind_of_order_is_decided_in_this_method": true, "net_moment_μB_per_formula_unit": 0.0, "site_moments_μB": {"Fe1": [3.93, -3.93], "Fe2": [3.94, -3.94], "Cr": [2.35, -2.35], "V3": [0.03, -0.03], "O1": [0.07, -0.07], "O4": [0.08, -0.08], "O6": [0.06, -0.06], "O7": [0.05, -0.05], "O8": [0.08, -0.08]}, "list_of_orders": [{"order": "spins opposed in none of the Cr–Fe2 pairs at 3.15 Å, all of the Fe1–Fe2 pairs at 3.21 Å and all of the Fe2–Fe2 pairs at 4.97 Å", "energy_meV_per_magnetic_atom": -12.8}, {"order": "the ground state's order (spins opposed in all of the Cr–Fe2 pairs at 3.15 Å, all of the Fe1–Fe2 pairs at 3.21 Å and all of the Fe2–Fe2 pairs at 4.97 Å)", "energy_meV_per_magnetic_atom": -12.8}, {"order": "spins opposed in none of the Cr–Fe2 pairs at 3.15 Å, all of the Fe1–Fe2 pairs at 3.21 Å and none of the Fe2–Fe2 pairs at 4.97 Å", "energy_meV_per_magnetic_atom": -11.5}, {"order": "Cr opposed to Fe (spins opposed in all of the Cr–Fe2 pairs at 3.15 Å, none of the Fe1–Fe2 pairs at 3.21 Å and none of the Fe2–Fe2 pairs at 4.97 Å)", "energy_meV_per_magnetic_atom": -8.2}, {"order": "parallel spins", "energy_meV_per_magnetic_atom": 0}]}, "ground_state": {"method": "r²SCAN+U", "program": "dft", "energy_above_hull_meV_per_atom": 13}, "notes_on_the_results": {"notes": ["By their coarse meshes of k-points, the list's energies can be several meV off.", "Spins are opposed in all of the Cr–Fe2 pairs at 3.15 Å and in all of the Fe1–Fe2 pairs at 3.22 Å.", "This is the lowest state found from 19 collinear starts. The list's distances and energies, per Fe or Cr atom, are from rougher runs with fewer k-points, on the structure relaxed from parallel spins. With the two compared states relaxed and with the full k-points, this state lies 13.6 meV per Fe or Cr atom below parallel spins. In rougher runs, whose k-points may differ, another magnetic order lies only 2.5 meV per Fe or Cr atom above the one that is given, and has a gap in r²SCAN+U that is about 0.3 eV narrower. The list leaves out further states, from −11.2 up."]}}